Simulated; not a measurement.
{"material": "amorphous Si₅₇B₃₁Al₁₂ oxynitride with 15% N", "nominal_atomic_percent": {"Al": 4.51, "B": 11.65, "N": 9.36, "O": 53.05, "Si": 21.42}, "how_its_cells_were_made": "The learned potential PET-MAD-S 1.6 cooled 6 melts of about 99 atoms (starting temperature 4100 to 4500 K) at 110 to 120 K/ps, with its pressure corrected to DFT's, to 45% of their starting temperature, and then to 300 K in a few ps. VASP, in r²SCAN+rVV10 without spin, then relaxed each glass's atoms and volume at 0 K. Springs kept the hot anions from pairing. So fast a quench leaves more disorder than a real glass has, and the composition may really crystallise or unmix.", "cell": "Number 5 of 6. One cell's values scatter about the glass's.", "atoms_in_the_cell": {"Al": 5, "B": 11, "N": 10, "O": 53, "Si": 22}, "structure": {"method": "A learned potential's quench, last relaxed in r²SCAN+rVV10 by our DFT code.", "cubic_cell_side_angstrom": 10.735, "positions_angstrom": {"Al": [[10.43, 0.64, 10.11], [8.91, 0.58, 3.98], [9.86, 1.65, 7.12], [3.77, 3.25, 4.68], [2.25, 0.53, 7.96]], "B": [[0.55, 9.52, 7.72], [1.98, 6.22, 2.88], [10.02, 10.14, 1.64], [0.09, 6.34, 4.31], [5.67, 7.32, 2.92], [7.08, 8.48, 7.29], [6.1, 2.69, 9.49], [8.43, 7.26, 1.27], [9.07, 9.59, 6.84], [2.4, 7.93, 7.52], [9.79, 2.16, 1.88]], "N": [[0.67, 4.48, 7.19], [1.89, 9.25, 7.15], [4.78, 3.54, 9.16], [3.47, 3.79, 6.53], [1.8, 2.94, 4.71], [7.29, 1.39, 3.89], [0.44, 2.73, 2.2], [10.6, 4.88, 4.53], [7.29, 3.28, 9.76], [1.11, 1.77, 6.88]], "O": [[3.44, 8.02, 10.65], [9.41, 1.95, 0.49], [1.15, 1.07, 0.2], [1.77, 10.68, 4.74], [9.64, 1.84, 8.89], [8.23, 6.15, 9.27], [9.04, 3.19, 6.43], [5.89, 1.34, 9.24], [3.25, 0.88, 9.27], [7.36, 4.04, 4.51], [1.71, 4.91, 2.61], [4.41, 4.79, 0.76], [8.03, 8.81, 6.42], [2.62, 5.11, 9.19], [5.01, 9.61, 9.26], [3.45, 0.46, 6.63], [7.51, 7.79, 0.41], [4.84, 0.17, 3.19], [1.3, 6.83, 3.89], [5.97, 10.27, 5.34], [4.73, 0.42, 0.63], [5.93, 6.04, 2.54], [0.61, 10.54, 8.64], [2.88, 1.57, 2.16], [3.59, 7.72, 8.09], [8.86, 2.98, 2.6], [8.76, 9.64, 4.25], [10.4, 9.04, 2.4], [9.88, 7.28, 4.54], [7.41, 8.53, 8.61], [0.19, 6.28, 9.35], [5.85, 8.12, 6.79], [9.42, 6.4, 0.84], [4.14, 4.38, 3.46], [2.94, 9.65, 1.9], [3.77, 8.83, 5.24], [8.29, 7.6, 2.57], [5.92, 7.72, 4.21], [1.61, 6.84, 7.33], [9.75, 0.62, 2.38], [6.24, 3.45, 2.22], [4.95, 2.05, 4.93], [2.84, 6.91, 2.13], [9.85, 10.04, 0.32], [10.23, 1.41, 4.89], [9.81, 4.18, 10.09], [5.61, 6.97, 9.53], [5.08, 8.18, 2.04], [10.19, 8.91, 7.28], [6.24, 4.03, 6.89], [2.45, 3.26, 0.19], [8.62, 5.46, 6.41], [9.01, 0.19, 6.82]], "Si": [[7.63, 4.18, 6.07], [5.14, 4.66, 2.23], [9.36, 8.41, 3.49], [1.72, 2.18, 1.16], [5.42, 8.75, 5.34], [3.55, 8.21, 1.51], [3.56, 4.19, 10.24], [3.83, 0.27, 1.96], [4.69, 0.39, 9.75], [5.78, 0.81, 4.35], [4.45, 8.11, 9.39], [1.08, 1.36, 5.13], [1.31, 5.64, 8.37], [2.81, 9.97, 5.82], [10.02, 4.63, 6.14], [8.84, 2.87, 9.99], [4.78, 3.8, 7.54], [7.4, 2.96, 3.25], [7.18, 7.33, 9.64], [9.57, 5.76, 10.09], [0.82, 3.84, 3.44], [1.81, 3.35, 6.51]]}}, "density": {"method": "The volume that VASP's r²SCAN+rVV10 gave after the learned potential's quench.", "known_error": "It was 4% from the measured density (root mean square) in 45 oxide glasses and dense films.", "g_per_cm3": 2.5}, "thermal_conductivity": {"method": "Calculated by the harmonic theory of Allen and Feldman, in r²SCAN+rVV10 without spin, by our plane-wave PAW DFT code. That relaxed the cell's atoms again at its volume, to 0.003 eV/Å, and found its force constants by perturbation theory, at 500 eV and Γ. They were interpolated to 4×4×4 wavevectors, with the long-ranged forces of the Born charges. A mode's diffusivity sums its couplings to the others by the heat flux, and we gave that sum's delta function a Gaussian's standard deviation of 1.7 meV, which is four spacings of the lower half of the modes. The modes have Bose–Einstein statistics, and the structure is frozen at every temperature. Anharmonicity, the long free paths of sound waves, any electrons' heat and a film's interfaces are left out.", "known_error": "It usually reads low, and it failed its check on films. For about 55 bulk oxide glasses at room temperature, it gave a median 0.8 of the measured value, and 0.65 to 1.1 for eight in ten. About a quarter of those were measured as diffusivities, which we multiplied by our own heat capacities. For 19 oxide and nitride films the median was 0.8 too, but that range was 0.5 to 1.6, and it predicted the changes between one laboratory's films no better than assuming none. In–Zn and In–Ga–Zn oxides read 0.45 to 0.75, and no oxide of Hf or Zr could be checked. Other temperatures are nearly unchecked, and the cold values can be much lower still, as Si₃N₄'s was at 100 K.", "at_300_k_w_per_m_k": 0.95, "along_x_y_and_z_at_300_k_w_per_m_k": [1.06, 0.875, 0.912], "by_temperature_w_per_m_k": {"100 K": 0.434, "150 K": 0.626, "200 K": 0.766, "250 K": 0.871, "300 K": 0.95, "400 K": 1.06, "500 K": 1.13, "600 K": 1.18}}, "dielectric_response": {"method": "Perturbation theory in r²SCAN+rVV10 by our DFT code, on a shifted 2×2×2 mesh, with the ions' part from the harmonic modes at Γ. One soft mode can dominate that part in a cell.", "known_error": "These weren't themselves checked against measurements. In 356 oxide cells both constants were a median 2% above those of a method in VASP, whose static constant erred by about 25% against measured oxides. That one was 1.6 to 1.8 times too high for five of nine films with much La or Zr, and only 0.4 to 0.6 of the four highest measured constants, those of Nb₂O₅, SrTa₂O₆, LaLuO₃ and a bismuth borate.", "electronic_dielectric_constant": 2.59, "static_dielectric_constant": 5.13, "mean_born_charges_e": {"Al": 2.73, "B": 2.25, "N": -2.03, "O": -1.68, "Si": 3.22}}, "run_times": ["r²SCAN+rVV10 relaxation, perturbation theory with a field and Allen–Feldman sums in our DFT code (101 atoms): 397 s on 16 vCPUs (AMD EPYC)."]}